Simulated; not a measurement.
{"formula": "SmPO4", "space_group": "P2_1/c", "property": "relaxed structure and ground state", "method": {"name": "PBEsol", "program": "our DFT code", "in_general": "The crystal is relaxed with density functional theory in our DFT code, a plane-wave PAW code, using PBEsol, a GGA functional, with spin. DFT starts from a learned potential's guess (PET-MAD or PET-OMat) where that lies near the starting structure, and from the starting structure too where the guess goes far. A few collinear magnetic orders are tried wherever a moment survives, and the relaxation keeps the starting symmetry unless such an order lowers it. All this is at 0 K, for perfectly ordered crystals, without zero-point energy, spin–orbit coupling, a Hubbard U or long-range dispersion forces.", "caveats": ["Holding 4f in the core can leave false steps in formation energy against La and Lu, which keep it in the valence. We haven't measured them in PBEsol. A frozen 4f shell overstates the lanthanides' contraction. In our r²SCAN tests against measured cells, insulators' volumes were typically 2% too large with Pr or Nd and 1 to 2% too small with Dy to Tm, against 0.5% too large with Y, La or Lu.", "Our PAW files hold the 4f electrons of Sm in the core, as those of a trivalent ion, so its 4f moments and levels are left out unless a method treats that shell by name."]}, "notes": ["Sm is calculated as trivalent, with its 4f electrons held in the core, so their moment and levels are left out. Its PAW file is pslibrary's, regenerated by Quantum ESPRESSO 7.5's atomic code with an added f projector that was set by agreement with VASP.", "Holding 4f in the core can leave false steps in formation energy against La and Lu, which keep it in the valence. We haven't measured them in PBEsol. A frozen 4f shell overstates the lanthanides' contraction. In our r²SCAN tests against measured cells, insulators' volumes were typically 2% too large with Pr or Nd and 1 to 2% too small with Dy to Tm, against 0.5% too large with Y, La or Lu."], "values": {"volume_Å3_per_atom": 11.76, "density_g_per_cm3": 5.77, "formation_energy_eV_per_atom": -3.076, "band_gap_eV": 5.83, "least_direct_gap_eV": 5.88, "magnetic_order_without_4f_moments": "none"}, "structure": {"cell": {"a": 6.321, "b": 6.881, "c": 8.013, "beta": 125.93}, "sites": [["Sm", "4e", 0.1847, 0.1556, 0.2826], ["P", "4e", 0.3101, 0.6615, 0.1975], ["O", "4e", 0.1157, 0.6648, 0.6166], ["O", "4e", 0.186, 0.502, 0.2504], ["O", "4e", 0.3414, 0.6024, 0.0268], ["O", "4e", 0.4076, 0.2111, 0.1213]], "relaxed_in": "PBEsol", "starting_structure": "a measured one from the Crystallography Open Database", "before_relaxation": {"space_group": "P2_1/c", "cell": {"a": 6.365, "b": 6.888, "c": 8.049, "beta": 126.3}, "sites": [["Sm", "4e", 0.1834, 0.1564, 0.2815], ["P", "4e", 0.3096, 0.6618, 0.1966], ["O", "4e", 0.1186, 0.6659, 0.6178], ["O", "4e", 0.1906, 0.502, 0.2501], ["O", "4e", 0.3354, 0.6025, 0.0252], ["O", "4e", 0.4104, 0.2125, 0.1217]]}}, "measured": ["Measured at an unlisted temperature: a = 6.365 Å, b = 6.888 Å, c = 8.049 Å and β = 126.30° (Ni et al., American Mineralogist 80, 21, 1995; COD 9001651). The relaxed volume is 0.8% smaller. In the measured cell, the relaxed fractional coordinates put every atom within 0.04 Å of its measured place."], "notes_on_the_results": {"notes": ["Relaxed SmPO₄: space group P2_1/c, 24 atoms in the primitive cell, 11.76 Å³ per atom, 5.77 g/cm³", "Neighbours: Sm has 9 O at 2.38 to 2.75 Å [1 more O at 3.21 Å]. P has 4 O (1 at 1.54, 2 at 1.55 and 1 at 1.56 Å). O1 has 1 P at 1.56 Å and 3 Sm (1 at 2.48, 1 at 2.59 and 1 at 2.75 Å). O2 has 1 P at 1.55 Å and 2 Sm at 2.40 and 2.44 Å. O3 has 1 P at 1.55 Å and 2 Sm at 2.38 and 2.46 Å. O4 has 1 P at 1.54 Å and 2 Sm at 2.39 and 2.44 Å.", "Formation energy: −3.076 eV per atom, from rhombohedral Sm (space group R-3m), black P (space group Cmce; measured enthalpies start from red P or else from white P, which lies higher) and O₂ molecules.", "Magnetism: no moments survive from a start with parallel spins. Sm's 4f moment is left out, since its 4f electrons are held in the core.", "Band gap (PBEsol): 5.83 eV, indirect, from the zone-boundary point k = (0.5, 0, 0) to Γ. The least direct gap is 5.88 eV, at Γ. Here k is in the reciprocal axes of the conventional cell."]}, "run_times": {"this_calculation": ["The learned potential PET-OMat, first guess at the structure, which DFT may not use (24 atoms): 10 s on 4 vCPUs (AMD EPYC).", "Our DFT code, PBEsol single point, 2 runs (24 atoms): 18 s (36 k-points, spin-polarised) and 18 s (144 k-points) on 4 vCPUs (AMD EPYC).", "Our DFT code, PBEsol relaxation (24 atoms, 36 k-points, 7 steps): 58 s on 16 vCPUs (Intel Xeon).", "Our DFT code, PBEsol single point with band energies (24 atoms, 36 k-points, bands at 98 k-points): 13 s on 16 vCPUs (Intel Xeon).", "Our DFT code, PBEsol single point with band energies (24 atoms, 36 k-points, bands at 10 k-points): 9 s on 4 vCPUs (AMD EPYC).", "Together these used 23 vCPU-minutes."]}}